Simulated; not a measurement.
{"formula": "Co2Rh5Ir3", "space_group": "C2/m", "property": "Mössbauer parameters", "of": {"nucleus": "193Ir"}, "method": {"name": "r²SCAN", "program": "dft", "known_error": "These runs use the DFT code's usual PAW data, as the ground state did."}, "notes": ["The hyperfine field rests on the calculated magnetic order, leaves out its orbital and dipolar parts, which can be as large, and isn't given as a value. It has hardly been tested at this nucleus, and may be several times off.", "Spin–orbit coupling is left out, which can move the gradients at and beside Ir. In our tests it moved some heavy elements' by next to nothing, and Bi's in Bi₂Se₃ by over half.", "The gradients are those of the magnetic state, whose order, uneven filling of the orbitals or slight distortion can give a site a gradient or an asymmetry that the structure's symmetry forbids.", "Where the asymmetry is near 1, the signs and Vzz's axis say little.", "The remaining notes are on the crystal's structure and ground state.", "r²SCAN puts the magnetic metals Cr, Fe and Co too low in energy beside many of their compounds, so one that has been made can seem unstable, most of all where that element is among its competing phases.", "r²SCAN can give a metal moments that are too large, or that the real one lacks, and can choose the wrong order."], "caution": "Some of these results are doubtful; see the notes after them.", "structure": {"cell": {"a": 8.83, "b": 2.679, "c": 11.593, "beta": 101.62}, "sites": [["Co", "4i", 0.4006, 0, 0.8016], ["Rh", "2a", 0, 0, 0], ["Rh", "4i", 0.1979, 0, 0.3944], ["Rh", "4i", 0.2989, 0, 0.1011], ["Ir", "2d", 0, 0.5, 0.5], ["Ir", "4i", 0.0989, 0, 0.7035]], "relaxed_in": "r²SCAN", "starting_structure": "a calculated one from the Alexandria database"}, "values": {"sites": {"Ir1": {"isomer_shift_mm_per_s": 0.53, "quadrupole_splitting_mm_per_s": 0.42, "Vzz_1e21_V_per_m2": 2.52, "asymmetry": 0.71, "Vzz_axis": "at 90° to its shortest bond (to Ir)", "contact_hyperfine_field_T": null}, "Ir2": {"isomer_shift_mm_per_s": 0.7, "quadrupole_splitting_mm_per_s": -0.45, "Vzz_1e21_V_per_m2": -2.57, "asymmetry": 0.97, "Vzz_axis": "along b (towards a neighbouring Ir)", "contact_hyperfine_field_T": null}}, "mean_isomer_shift_mm_per_s": 0.64}, "ground_state": {"method": "r²SCAN", "program": "dft", "energy_above_hull_meV_per_atom": 45, "magnetic_order": "antiferromagnetic"}, "notes_on_the_results": {"notes": ["The parameters are for atoms at rest. Velocities are for the γ ray of 73 keV. The splitting has the sign of eQVzz, for the ground level's tabulated quadrupole moment Q of +751 mb (Stone, IAEA, INDC(NDS)-0833, 2021). A site's number counts its element's sites in the structure's order.", "At Ir1, a coarser mesh of k-points changes the quadrupole splitting by 0.03 mm/s.", "At Ir1 the calculation gives a contact hyperfine field of zero.", "At Ir2, a coarser mesh of k-points changes the quadrupole splitting by 0.03 mm/s.", "At Ir2 the calculation gives a contact hyperfine field of size 20.0 T.", "By Löwdin's projections in the DFT code, Ir1's d orbitals hold 7.85 electrons, and dxy + dx²−y² − (dxz + dyz)/2 − dz² is −0.05, with z along the axis of Vzz; Ir2's d orbitals hold 7.88 electrons, and dxy + dx²−y² − (dxz + dyz)/2 − dz² is +0.06, with z along the axis of Vzz. These counts move charge from anions to cations, so they compare only between sites with like neighbours, and to about 0.03 electron. A positive imbalance makes Vzz more positive, but uneven p orbitals, which aren't counted, often outweigh it.", "The isomer shift is against Ir metal, from the density at the nucleus by a straight line that is fitted to the measured shifts of 7 sites. So few sites make the known error itself unsure, and five of them are complex ions, which we calculated in salts of our own choice."]}, "run_times": {"this_property": ["r²SCAN single point with electric field gradients (10 atoms, 3,500 k-points, spin-polarised): 5.0 min on 16 vCPUs (Intel Xeon).", "r²SCAN single point with electric field gradients on a coarser k-mesh as a check (10 atoms, 1,536 k-points, spin-polarised): 5.2 min on 16 vCPUs (Intel Xeon).", "r²SCAN single point (10 atoms, 720 k-points, spin-polarised): 7.3 min on 16 vCPUs (Intel Xeon).", "Together these used 4.7 vCPU-hours."]}}